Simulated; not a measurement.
{"formula": "ScZr2NbC4", "space_group": "P2/m", "property": "relaxed structure and formation energy", "method": {"name": "r²SCAN", "program": "dft", "known_error": "On alloys and other crystals with few anions or none in our tests, it missed measured formation enthalpies by 0.05 eV per atom and volumes by 1.5% on average. Its competing phases and elements may have used any of our builds. Put on one zero, their energies agreed within 0.13 meV per atom in nine of ten, but about one magnetic run in fifty ended in another state."}, "notes": ["A learned potential took the relaxation's first steps, and DFT finished it. No distortion of lower symmetry was looked for, except any that an order of spins or orbitals brings, so the crystal may be unstable against one.", "The hull is built from a list of measured and predicted phases of these elements, in the same method. Most of those were relaxed by a learned potential and then loosely by DFT, which in a few left the potential's cell as it was.", "In our tests the cohesive energies of 22 transition metals missed by 0.4 eV per atom on average, and a compound carries its elements' errors in proportion.", "The states at the Fermi level are averaged over about 0.1 eV.", "A label such as Zr1 counts that element's sites, in the structure's order.", "Our list of phases has no other structure of this formula, so none was compared."], "values": {"formation_energy_eV_per_atom": -0.851, "energy_above_hull_meV_per_atom": 24, "cohesive_energy_eV_per_atom": 7.39, "band_gap_eV": 0.0, "states_at_fermi_level_per_eV_per_atom": 0.14, "unenhanced_sommerfeld_coefficient_mJ_per_K2_per_mol_of_atoms": 0.33, "density_g_per_cm3": 6.17, "volume_Å3_per_atom": 12.4, "magnetic_order": "none", "dimensions_of_bonding": 3, "is_polar": false, "nearest_neighbours_Å": {"Nb–C": 2.26, "Sc–C": 2.31, "Zr–C": 2.31}, "neighbours": {"Sc": "6 C (2 at 2.31 and 4 at 2.33 Å), 6 Zr (4 at 3.27 and 2 at 3.28 Å), 2 Sc at 3.28 Å and 4 Nb at 3.28 Å [ScC₆ octahedron]", "Zr1": "6 C at 2.36 Å, 4 Sc at 3.27 Å, 6 Zr at 3.28 Å and 2 Nb at 3.28 Å [ZrC₆ octahedron]", "Zr2": "6 C at 2.31 Å, 4 Nb at 3.27 Å, 6 Zr at 3.28 Å and 2 Sc at 3.28 Å [ZrC₆ octahedron]", "Nb": "6 C (2 at 2.26 and 4 at 2.28 Å), 6 Zr (4 at 3.27 and 2 at 3.28 Å), 2 Nb at 3.28 Å and 4 Sc at 3.28 Å [NbC₆ octahedron]", "C1": "2 Nb at 2.28 Å, 1 Sc at 2.31 Å and 3 Zr (1 at 2.31 and 2 at 2.36 Å)", "C2": "1 Nb at 2.26 Å, 3 Zr (2 at 2.31 and 1 at 2.36 Å) and 2 Sc at 2.33 Å"}, "lowest_mixture_of_other_formulas": [{"formula": "ZrC", "space_group": "Fm-3m", "share_of_atoms": 0.5, "formation_energy_eV_per_atom": -1.003, "structure_is_from": "the Materials Project"}, {"formula": "ScNbC2", "space_group": "R-3m", "share_of_atoms": 0.5, "formation_energy_eV_per_atom": -0.748, "structure_is_from": "OQMD"}], "energy_above_that_mixture_meV_per_atom": 24}, "structure": {"cell": {"a": 5.65, "b": 3.275, "c": 5.675, "beta": 109.22}, "sites": [["Sc", "1a", 0, 0, 0], ["Zr", "1e", 0.5, 0.5, 0], ["Zr", "1g", 0.5, 0, 0.5], ["Nb", "1f", 0, 0.5, 0.5], ["C", "2m", 0.2416, 0, 0.7419], ["C", "2n", 0.2461, 0.5, 0.2573]], "relaxed_in": "r²SCAN", "before_relaxation": {"source": "a calculated one from the Alexandria database", "space_group": "P2/m", "cell": {"a": 5.666, "b": 3.285, "c": 5.692, "beta": 109.26}, "sites": [["Sc", "1a", 0, 0, 0], ["Zr", "1e", 0.5, 0.5, 0], ["Zr", "1g", 0.5, 0, 0.5], ["Nb", "1f", 0, 0.5, 0.5], ["C", "2m", 0.2414, 0, 0.7426], ["C", "2n", 0.2457, 0.5, 0.2561]]}}, "notes_on_the_results": {"notes": ["Through its 6 C, Sc shares edges with 2 Sc, 6 Zr and 4 Nb, and corners with 6 Zr. Through its 6 C, Zr1 shares edges with 4 Sc, 6 Zr and 2 Nb, and corners with 6 Nb. Through its 6 C, Zr2 shares edges with 2 Sc, 6 Zr and 4 Nb, and corners with 6 Sc. Through its 6 C, Nb shares edges with 4 Sc, 6 Zr and 2 Nb, and corners with 6 Zr.", "The formation energy is relative to hcp Sc (ferromagnetic in r²SCAN, unlike the real metal; the moments lower that metal by about 40 meV per Sc atom), ω-Zr (lower in r²SCAN than its usual form), bcc Nb and graphite.", "No lower state came from starting with parallel spins.", "Its electrons could fill whole bands, but these overlap the next by at least 1.42 eV."]}, "run_times": {"relaxation_and_ground_state": ["The learned potential PET-MAD, first guess at the structure, which DFT may not use (8 atoms): 9 s on 4 vCPUs (AMD EPYC).", "r²SCAN single point, 4 runs (8 atoms): from 10 s (96 k-points, spin-polarised) to 17 s (336 k-points, spin-polarised, light settings) on 4 vCPUs (AMD EPYC), summing to 48 s.", "r²SCAN single point (8 atoms, 864 k-points): 8 s on 16 vCPUs (AMD EPYC).", "r²SCAN relaxation, 2 runs (8 atoms): 10 s (384 k-points, 5 steps) and 12 s (864 k-points, 4 steps) on 16 vCPUs (AMD EPYC).", "r²SCAN single point with band energies (8 atoms, 420 k-points, bands at 540 k-points): 9 s on 16 vCPUs (AMD EPYC).", "Together these used 14 vCPU-minutes."]}}